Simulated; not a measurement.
{"series": "on bare Co(0001): M(CO)₆ dissociates at its bond to CO", "what_changes": "the central atom M", "about": "These values are gathered from the members' own records, and the series may have further members that aren't given here. A pair of members is compared in the methods that have both. The methods disagree on it if two put it in opposite orders, each by more than any stated margin, and it's otherwise too close to tell if one is within that margin. Signs are counted likewise. A percentage is null where the mean size is within the margin. Agreement between methods doesn't show that they're right.", "quantities": [{"quantity": "the adsorption energy, in eV", "methods_and_checks": ["Plane-wave PAW DFT on slabs in the DFT code, with no zero-point terms. A learned potential proposed the structures, r²SCAN+rVV10 converged them, and any other method is a single point on those. This sort of step missed our check against measurements. Against 10 barriers from the gas to the dissociation of H₂, CH₄ and NH₃ on elemental metals, derived from experiments, r²SCAN+rVV10 was off by 0.34 eV on average (55% of their mean size), and too low in 9. Of 24 differences over 0.3 eV between those cases, r²SCAN+rVV10 had the right sign in 24, and was off by 0.26 eV (35%) on average. Most of the references are for a rigid face, where ours relaxes. That of H₂ on Ru is on the way in from the gas, where ours is a later saddle. No precursor was checked. The methods' agreement is therefore also counted without them."], "members": [{"member": "Mo", "note": "Its own record lists a doubt.", "r²SCAN+rVV10": -2.74, "rev-vdW-DF2": -2.52, "RPBE": -0.19}, {"member": "W", "note": "Its own record lists a doubt.", "r²SCAN+rVV10": -2.64, "rev-vdW-DF2": -2.45, "RPBE": -0.09}], "agreement": {"margin": 0.03, "rev-vdW-DF2 against r²SCAN+rVV10": {"on_each_member's_sign": {"agree": 2, "disagree": 0}, "on_each_pair's_order": {"agree": 1, "disagree": 0}, "mean_difference": 0.205, "mean_absolute_difference_as_percent_of_the_mean_size": 7.6, "mean_absolute_difference_in_changes_between_members_as_percent_of_their_mean_size": 30.0}, "RPBE against r²SCAN+rVV10": {"on_each_member's_sign": {"agree": 2, "disagree": 0}, "on_each_pair's_order": {"agree": 1, "disagree": 0}, "mean_difference": 2.55, "mean_absolute_difference_as_percent_of_the_mean_size": 94.8, "mean_absolute_difference_in_changes_between_members_as_percent_of_their_mean_size": 0.0}}}]}